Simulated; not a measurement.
{"formula": "IrPd5", "space_group": "P-6m2", "property": "relaxed structure and formation energy", "method": {"name": "r²SCAN", "program": "dft", "known_error": "On alloys and other crystals with few anions or none in our tests, it missed measured formation enthalpies by 0.05 eV per atom and volumes by 1.5% on average. Its competing phases and elements may have used any of our builds. Put on one zero, their energies agreed within 0.13 meV per atom in nine of ten, but about one magnetic run in fifty ended in another state."}, "notes": ["A learned potential took the relaxation's first steps, and DFT finished it. No distortion of lower symmetry was looked for, except any that an order of spins or orbitals brings, so the crystal may be unstable against one.", "The values with spin–orbit coupling rest on a further run, with no atom moved and the spins started along c. All the others leave it out.", "The hull is built from a list of measured and predicted phases of these elements, in the same method. Most of those were relaxed by a learned potential and then loosely by DFT, which in a few left the potential's cell as it was.", "In our tests the cohesive energies of 22 transition metals missed by 0.4 eV per atom on average, and a compound carries its elements' errors in proportion.", "The states at the Fermi level are averaged over about 0.1 eV.", "A label such as Pd1 counts that element's sites, in the structure's order.", "The formation energy is relative to fcc Ir and fcc Pd (ferromagnetic in r²SCAN, unlike the real metal; the moments lower that metal by about 10 meV per Pd atom).", "Our list of phases has no other structure of this formula, so none was compared.", "The magnetic orders were compared without spin–orbit coupling, which is strong on Ir, and can change which is lowest.", "r²SCAN can give a metal moments that are too large, or that the real one lacks, and can choose the wrong order."], "caution": "Some of these results are doubtful; see the notes after them.", "structure": {"cell": {"a": 2.742, "c": 13.701}, "sites": [["Ir", "1a", 0, 0, 0], ["Pd", "1d", "1/3", "2/3", 0.5], ["Pd", "2g", 0, 0, 0.3322], ["Pd", "2h", "1/3", "2/3", 0.1633]], "relaxed_in": "r²SCAN", "before_relaxation": {"source": "a calculated one from the Alexandria database", "space_group": "P-6m2", "cell": {"a": 2.771, "c": 13.784}, "sites": [["Ir", "1a", 0, 0, 0], ["Pd", "1d", "1/3", "2/3", 0.5], ["Pd", "2g", 0, 0, 0.3313], ["Pd", "2h", "1/3", "2/3", 0.1617]]}}, "values": {"formation_energy_eV_per_atom": 0.083, "energy_above_hull_meV_per_atom": 83, "cohesive_energy_eV_per_atom": 4.52, "band_gap_eV": 0.0, "states_at_fermi_level_per_eV_per_atom": 1.26, "unenhanced_sommerfeld_coefficient_mJ_per_K2_per_mol_of_atoms": 2.98, "density_g_per_cm3": 13.48, "volume_Å3_per_atom": 14.87, "magnetic_order": "ferromagnetic", "kind_of_order_is_decided_in_this_method": true, "net_moment_μB_per_formula_unit": 2.37, "formation_energy_with_spin_orbit_eV_per_atom": 0.075, "band_gap_with_spin_orbit_eV": 0.0, "states_at_fermi_level_with_spin_orbit_per_eV_per_atom": 1.41, "dimensions_of_bonding": 3, "is_polar": false, "nearest_neighbours_Å": {"Ir–Pd": 2.74, "Pd–Pd": 2.74}, "neighbours": {"Ir": "6 Pd at 2.74 Å and 6 Ir at 2.74 Å [anticuboctahedron]", "Pd1": "12 Pd (6 at 2.74 and 6 at 2.79 Å) [anticuboctahedron]", "Pd2": "12 Pd (6 at 2.74, 3 at 2.79 and 3 at 2.80 Å) [anticuboctahedron]", "Pd3": "3 Ir at 2.74 Å and 9 Pd (6 at 2.74 and 3 at 2.80 Å) [anticuboctahedron]"}, "lowest_mixture_of_other_formulas": [{"formula": "Pd", "share_of_atoms": 0.833}, {"formula": "Ir", "share_of_atoms": 0.167}], "energy_above_that_mixture_meV_per_atom": 83}, "notes_on_the_results": {"notes": ["Spin–orbit coupling's change in the states at the Fermi level is so large that it may come from a sharp peak in the density of states, and is then unreliable."]}, "run_times": {"relaxation_and_ground_state": ["The learned potential PET-MAD, first guess at the structure, which DFT may not use (6 atoms): 22 s on 4 vCPUs (AMD EPYC).", "r²SCAN single point, 11 runs (6 atoms): from 17 s (507 k-points, light settings) to 78 s (1,296 k-points, spin-polarised) on 4 vCPUs (Intel Xeon), summing to 6.1 min.", "r²SCAN single point, 10 runs (12 atoms, spin-polarised): from 18 s to 31 s (both of those: 294 k-points, light settings) on 16 vCPUs (Intel Xeon), summing to 4.1 min.", "r²SCAN relaxation, 2 runs (6 atoms, 588 k-points, spin-polarised): 17 s (5 steps) and 18 s (6 steps) on 16 vCPUs (Intel Xeon).", "r²SCAN single point, 2 runs (6 atoms, 507 k-points, spin-polarised, light settings): 65 s to 1.7 min each on 4 vCPUs (Intel Xeon).", "r²SCAN single point with band energies (6 atoms, 1,296 k-points, bands at 197 k-points, spin-polarised): 30 s on 16 vCPUs (Intel Xeon).", "r²SCAN single point with density of states, 2 runs (6 atoms, 363 k-points, 2,904-point k-mesh for the density of states, spin-polarised): 62 to 65 s each on 4 vCPUs (Intel Xeon).", "r²SCAN+SOC single point with density of states (6 atoms, 363 k-points, 2,904-point k-mesh for the density of states): 62 s on 16 vCPUs (Intel Xeon).", "Together these used 2.4 vCPU-hours."]}}